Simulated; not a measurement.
{"formula": "LaOCl", "space_group": "P4/nmm", "property": "orbital make-up of the electronic states", "method": {"name": "r²SCAN, with Löwdin's projections of the states", "program": "our DFT code", "known_error": "In our tests on 61 crystals, our DFT code and VASP agreed within 0.05 eV on a centre and 1 point on a share nine times in ten, but another choice of orbitals often changes a share by 10 to 60% of itself, and typically moves a centre by 0.1 eV, or by 0.3 for an early metal's d and 0.7 for a metal's p."}, "notes": ["Our DFT code projects the states on free atoms' orbitals, made orthogonal by Löwdin's method, and our own script averages over energy, so counts and shares are approximate.", "A shell's centre is the mean energy of the middle 80% of its filled states, over all its element's atoms, and its marks are the means around their 10% and 90% points. Its count includes its share of the bonds, so a formally empty shell has one too.", "What a shell has below the lowest energy that is counted, as in the 2s bands of N, O and F, is left out, so its count can be short.", "Energies are from the valence-band top, and states are counted down to −12 eV. A shell may have gaps between its marks, so its centre is a mean and needn't be a level. Weight in a distant band can pull a mark far out, and the centre too.", "The shares of the highest filled and the lowest empty state are means over any states that are degenerate with them. Those within 0.3 eV can differ, since a flatter band nearby can outweigh that state.", "The rest of the states lies in shells that aren't named, such as most elements' outer s, or in no orbital, as between the atoms. Most metals' empty p shells aren't projected on, so their neighbours' counts and shares take in part of that weight.", "The d shell of La is wide enough to take in part of the neighbours' states, so its weight in the filled states can be too high.", "The f shell of La is empty in the free atom, so its count is mixed in from other states, and its weight in the filled states depends much on the projection.", "r²SCAN puts the empty f levels of La too low, so their share of the lowest empty states can be too high.", "The remaining notes are on the crystal's structure and ground state.", "The gap in r²SCAN is typically 20 to 30% too narrow, by our tests."], "values": {"filled_shells": {"La 5d": {"electrons_per_atom": 1.2, "centre_eV": -1.81, "lower_mark_eV": -2.9, "upper_mark_eV": -0.7}, "La 4f": {"electrons_per_atom": 0.2, "centre_eV": -0.89, "lower_mark_eV": -2.1, "upper_mark_eV": -0.2}, "O 2p": {"electrons_per_atom": 4.7, "centre_eV": -1.02, "lower_mark_eV": -2.2, "upper_mark_eV": -0.2}, "Cl 3p": {"electrons_per_atom": 5.4, "centre_eV": -1.81, "lower_mark_eV": -2.9, "upper_mark_eV": -0.6}}, "shares_within_0.3_eV_of_the_valence_band_top_percent": {"O 2p": 75, "Cl 3p": 15, "La 4f": 4, "La 5d": 3, "the rest": 4}, "shares_within_0.3_eV_of_the_conduction_band_bottom_percent": {"La 4f": 49, "La 5d": 40, "the rest": 10}, "shares_of_the_highest_filled_state_percent": {"O 2p": 70, "Cl 3p": 22, "La 4f": 3, "La 5d": 1, "the rest": 3}, "shares_of_the_lowest_empty_state_percent": {"La 5d": 46, "La 4f": 42, "the rest": 12}}, "structure": {"origin_choice": 2, "cell": {"a": 4.119, "c": 6.947}, "sites": [["La", "2c", 0.25, 0.25, 0.1744], ["O", "2a", 0.75, 0.25, 0], ["Cl", "2c", 0.25, 0.25, 0.6317]], "relaxed_in": "r²SCAN", "starting_structure": "a measured one from the Crystallography Open Database"}, "ground_state": {"method": "r²SCAN", "program": "our DFT code", "energy_above_hull_meV_per_atom": 0, "magnetic_order": "none"}, "run_times": {"this_property": ["Our DFT code, r²SCAN single point with density of states (6 atoms, 144 k-points, 1,568-point k-mesh for the density of states): 18 s on 4 vCPUs (AMD EPYC)."]}}